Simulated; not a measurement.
{"formula": "SiO2", "space_group": "Ia-3d", "property": "Bader charges", "method": {"name": "r²SCAN, with Bader's analysis of the density", "program": "our DFT code", "known_error": "In our tests on over 100 crystals, our DFT code's and VASP's mean charges of an element differed by 0.01 e in the median, and by about 0.3 e at most, in perchlorates, where our DFT code's match a calculation with all the electrons."}, "notes": ["A Bader charge is not an oxidation state: in a salt it's usually smaller, and in an alloy it also counts how the atoms share the space.", "Our own script averages the atoms' charges, and gives any maximum of the density on a bond between two like atoms of a non-metal or metalloid to those atoms.", "The remaining notes are on the crystal's structure and ground state.", "The gap in r²SCAN is typically 20 to 30% too narrow, by our tests."], "caution": "The crystal's structure or ground state is in some doubt; see the notes after the results.", "values": {"mean_charges_e": {"Si": 3.37, "O": -1.68}, "mean_basin_volumes_Å3": {"Si": 2.7, "O": 18.8}}, "structure": {"cell": {"a": 10.13}, "sites": [["Si", "24d", 0.375, 0, 0.25], ["O", "48g", 0.125, 0.2821, 0.9679]], "relaxed_in": "r²SCAN", "starting_structure": "a calculated one from the Open Quantum Materials Database"}, "ground_state": {"method": "r²SCAN", "program": "our DFT code", "energy_above_hull_meV_per_atom": 14, "magnetic_order": "none"}, "notes_on_the_results": {"notes": ["The basins leave out 7% of the cell, where the density is under 0.001 electrons per bohr³.", "The remaining notes are on the crystal's structure and ground state.", "The crystal lies 14 meV per atom above another structure of this formula, a measured one (COD 9005017) in space group P3_221."]}, "run_times": {"this_property": ["Our DFT code, r²SCAN single point with Bader charges (36 atoms, 5×5×5 k-mesh): 27 s on 16 vCPUs (Intel Xeon)."]}}